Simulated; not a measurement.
{"material": "amorphous Nb₀.₈Hf₀.₂O₂.₄ on GaN", "family": "amorphous insulators on GaN and silicon carbide", "design": {"channel": "GaN", "host": "Nb", "guest": "Hf", "share": 0.2, "nitrogen": 0}, "what": "one periodic stack of amorphous Nb₀.₈Hf₀.₂O₂.₄ and GaN(0001), with two interfaces", "formula": "Ga120Hf6Nb24H18N120O81", "method": "Quenched from the melt with the learned potential PET-MAD, and partly relaxed in r²SCAN with the channel's inner planes held. The barriers use this stack's line-up, HSE06 edges for the channel, and dielectric-dependent PBE0 edges for the vibrating glass. The channel is two mirrored halves, whose backs are capped with hydrogen and face each other across a gap.", "check_against_measurements": {"summary": "Barriers for holes were compared with 18 photoemission values from three groups, mostly of simple oxides on GaN. A change of insulator within one group's values was 0.63 eV off, against 1.03 eV for predicting no change, but among the metal oxides alone it was hardly better than predicting no change. Barriers for electrons failed the same check (1.6 eV off, no better than no change), and oxynitrides, the interface's own dipole and the other properties are unchecked.", "properties": {"barrier for holes": {"bar": "missed, with an error in a change of 0.63 eV, where 0.5 was allowed and predicting no change gives 1.03", "least_change_taken_as_resolved": "0.65 eV"}}, "failed": {"barrier for electrons": "an error in a change of 1.63 eV, against a bar of 0.50 and 1.60 for predicting no change"}}, "known_limit": "Against 12 measured cases on GaN and SiC, ten of this method's conduction edges were within about 0.8 eV, as often high as low. MgO's was about 3 eV too low, and that of an oxide of Al and Ti 1.5 eV too high. So a change in the barrier for electrons between insulators was no better than predicting none.", "caveats": ["By our own rule, a cell is partly crystallised if its cations' strongest Bragg peak is over half a perfect crystal's. Glassy ones have 0.15 to 0.4 of it, and some lie between.", "The hybrid's gaps of these glasses can miss those of real films by about 2 eV either way. Silica's is 9.9 eV against a measured 8.9 (Afanas'ev and Stesmans, 2000), and MgO's barriers on GaN are 2.3 eV for holes and 0.1 for electrons, against a measured 1.2 and 2.8 (Supardan and colleagues, 2019)."], "quench_ps": 13.8, "partly_crystallised": false, "strongest_bragg_peak_of_the_cations": 0.354, "barriers_ev": {"electrons": 0.711, "holes": 1.276}, "r2scan_gap_at_one_k_point_ev": 1.999, "largest_force_left_ev_angstrom": 0.73, "structure_from_learned_potential": {"lattice_angstrom": [[9.567, 5.524, 0.0], [-9.567, 5.524, 0.0], [0.0, 0.0, 47.207]], "sites_fractional": [["Ga", 0.999, 0.5069, 0.5948], ["Ga", 0.1695, 0.8391, 0.594], ["Ga", 0.0016, 0.0028, 0.5942], ["Ga", 0.1684, 0.3337, 0.5941], ["Ga", 0.3292, 0.6626, 0.5956], ["Ga", 0.3321, 0.1683, 0.5956], ["Ga", 0.5044, 0.5045, 0.5939], ["Ga", 0.6707, 0.8353, 0.5948], ["Ga", 0.5009, 0.0044, 0.5946], ["Ga", 0.6665, 0.3371, 0.5986], ["Ga", 0.8333, 0.6689, 0.5895], ["Ga", 0.8342, 0.1697, 0.5938], ["N", 0.1673, 0.6708, 0.5811], ["N", 0.3332, 0.0031, 0.5804], ["N", 0.1678, 0.1686, 0.5801], ["N", 0.3356, 0.5006, 0.5808], ["N", 0.4993, 0.8327, 0.5829], ["N", 0.5012, 0.3341, 0.5824], ["N", 0.6665, 0.6703, 0.5787], ["N", 0.8346, 0.0034, 0.5808], ["N", 0.6685, 0.1728, 0.5817], ["N", 0.8295, 0.4969, 0.5805], ["N", 0.0039, 0.8382, 0.5798], ["N", 0.0021, 0.3399, 0.582], ["Ga", 0.1669, 0.6673, 0.5397], ["Ga", 0.3331, 0.0006, 0.5395], ["Ga", 0.1673, 0.1669, 0.5394], ["Ga", 0.3338, 0.5001, 0.5396], ["Ga", 0.4998, 0.833, 0.5404], ["Ga", 0.5006, 0.333, 0.5404], ["Ga", 0.6658, 0.6672, 0.5384], ["Ga", 0.8336, 0.0001, 0.5395], ["Ga", 0.6668, 0.1683, 0.5401], ["Ga", 0.8321, 0.4977, 0.5393], ["Ga", 0.0017, 0.835, 0.5388], ["Ga", 0.0006, 0.3345, 0.5399], ["N", 0.0, 0.5, 0.5258], ["N", 0.1667, 0.8333, 0.5258], ["N", 0.0, 0.0, 0.5258], ["N", 0.1667, 0.3333, 0.5258], ["N", 0.3333, 0.6667, 0.5258], ["N", 0.3333, 0.1667, 0.5258], ["N", 0.5, 0.5, 0.5258], ["N", 0.6667, 0.8333, 0.5258], ["N", 0.5, 0.0, 0.5258], ["N", 0.6667, 0.3333, 0.5258], ["N", 0.8333, 0.6667, 0.5258], ["N", 0.8333, 0.1667, 0.5258], ["Ga", 0.0, 0.5, 0.4843], ["Ga", 0.1667, 0.8333, 0.4843], ["Ga", 0.0, 0.0, 0.4843], ["Ga", 0.1667, 0.3333, 0.4843], ["Ga", 0.3333, 0.6667, 0.4843], ["Ga", 0.3333, 0.1667, 0.4843], ["Ga", 0.5, 0.5, 0.4843], ["Ga", 0.6667, 0.8333, 0.4843], ["Ga", 0.5, 0.0, 0.4843], ["Ga", 0.6667, 0.3333, 0.4843], ["Ga", 0.8333, 0.6667, 0.4843], ["Ga", 0.8333, 0.1667, 0.4843], ["N", 0.1667, 0.6667, 0.4708], ["N", 0.3333, 1.0, 0.4708], ["N", 0.1667, 0.1667, 0.4708], ["N", 0.3333, 0.5, 0.4708], ["N", 0.5, 0.8333, 0.4708], ["N", 0.5, 0.3333, 0.4708], ["N", 0.6667, 0.6667, 0.4708], ["N", 0.8333, 1.0, 0.4708], ["N", 0.6667, 0.1667, 0.4708], ["N", 0.8333, 0.5, 0.4708], ["N", 0.0, 0.8333, 0.4708], ["N", 1.0, 0.3333, 0.4708], ["Ga", 0.1667, 0.6667, 0.4293], ["Ga", 0.3333, 1.0, 0.4293], ["Ga", 0.1667, 0.1667, 0.4293], ["Ga", 0.3333, 0.5, 0.4293], ["Ga", 0.5, 0.8333, 0.4293], ["Ga", 0.5, 0.3333, 0.4293], ["Ga", 0.6667, 0.6667, 0.4293], ["Ga", 0.8333, 1.0, 0.4293], ["Ga", 0.6667, 0.1667, 0.4293], ["Ga", 0.8333, 0.5, 0.4293], ["Ga", 0.0, 0.8333, 0.4293], ["Ga", 1.0, 0.3333, 0.4293], ["N", 0.0, 0.5, 0.4157], ["N", 0.1667, 0.8333, 0.4157], ["N", 0.0, 0.0, 0.4157], ["N", 0.1667, 0.3333, 0.4157], ["N", 0.3333, 0.6667, 0.4157], ["N", 0.3333, 0.1667, 0.4157], ["N", 0.5, 0.5, 0.4157], ["N", 0.6667, 0.8333, 0.4157], ["N", 0.5, 0.0, 0.4157], ["N", 0.6667, 0.3333, 0.4157], ["N", 0.8333, 0.6667, 0.4157], ["N", 0.8333, 0.1667, 0.4157], ["Ga", 0.0, 0.5, 0.3743], ["Ga", 0.1667, 0.8333, 0.3743], ["Ga", 0.0, 0.0, 0.3743], ["Ga", 0.1667, 0.3333, 0.3743], ["Ga", 0.3333, 0.6667, 0.3743], ["Ga", 0.3333, 0.1667, 0.3743], ["Ga", 0.5, 0.5, 0.3743], ["Ga", 0.6667, 0.8333, 0.3743], ["Ga", 0.5, 0.0, 0.3743], ["Ga", 0.6667, 0.3333, 0.3743], ["Ga", 0.8333, 0.6667, 0.3743], ["Ga", 0.8333, 0.1667, 0.3743], ["N", 0.1667, 0.6667, 0.3607], ["N", 0.3333, 1.0, 0.3607], ["N", 0.1667, 0.1667, 0.3607], ["N", 0.3333, 0.5, 0.3607], ["N", 0.5, 0.8333, 0.3607], ["N", 0.5, 0.3333, 0.3607], ["N", 0.6667, 0.6667, 0.3607], ["N", 0.8333, 1.0, 0.3607], ["N", 0.6667, 0.1667, 0.3607], ["N", 0.8333, 0.5, 0.3607], ["N", 0.0, 0.8333, 0.3607], ["N", 1.0, 0.3333, 0.3607], ["H", 0.3333, 1.0, 0.3391], ["H", 0.1667, 0.1667, 0.3391], ["H", 0.3333, 0.5, 0.3391], ["H", 0.5, 0.8333, 0.3391], ["H", 0.6667, 0.6667, 0.3391], ["H", 0.6667, 0.1667, 0.3391], ["H", 0.8333, 0.5, 0.3391], ["H", 0.0, 0.8333, 0.3391], ["H", 1.0, 0.3333, 0.3391], ["Ga", 0.9977, 0.4955, 0.0015], ["Ga", 0.1645, 0.8302, 0.0021], ["Ga", 0.0007, 0.9938, 0.9988], ["Ga", 0.1652, 0.3245, 0.9996], ["Ga", 0.3376, 0.665, 0.9988], ["Ga", 0.3362, 0.1614, 0.9984], ["Ga", 0.5, 0.4949, 0.0012], ["Ga", 0.6676, 0.833, 0.9989], ["Ga", 0.4977, 0.9944, 0.0011], ["Ga", 0.6652, 0.332, 0.0037], ["Ga", 0.8337, 0.6641, 0.0015], ["Ga", 0.8325, 0.1621, 0.0007], ["N", 0.1682, 0.6623, 0.0126], ["N", 0.3332, 0.9969, 0.0143], ["N", 0.1684, 0.1592, 0.0128], ["N", 0.3311, 0.4949, 0.0125], ["N", 0.5012, 0.8302, 0.0141], ["N", 0.496, 0.3271, 0.0149], ["N", 0.6655, 0.6656, 0.013], ["N", 0.8356, 0.9975, 0.0128], ["N", 0.665, 0.1616, 0.0141], ["N", 0.8334, 0.4988, 0.0153], ["N", 0.9988, 0.8303, 0.015], ["N", 0.0007, 0.3287, 0.0136], ["Ga", 0.1675, 0.6663, 0.0547], ["Ga", 0.3337, 0.0006, 0.0552], ["Ga", 0.1671, 0.1651, 0.0543], ["Ga", 0.3327, 0.4994, 0.0544], ["Ga", 0.5003, 0.8328, 0.055], ["Ga", 0.4985, 0.3319, 0.0556], ["Ga", 0.6666, 0.6671, 0.0548], ["Ga", 0.8339, 0.9993, 0.0545], ["Ga", 0.6664, 0.1653, 0.0554], ["Ga", 0.8338, 0.5006, 0.0559], ["Ga", 1.0, 0.8337, 0.0555], ["Ga", 0.0004, 0.3324, 0.055], ["N", 0.0, 0.5, 0.0686], ["N", 0.1667, 0.8333, 0.0686], ["N", 0.0, 0.0, 0.0686], ["N", 0.1667, 0.3333, 0.0686], ["N", 0.3333, 0.6667, 0.0686], ["N", 0.3333, 0.1667, 0.0686], ["N", 0.5, 0.5, 0.0686], ["N", 0.6667, 0.8333, 0.0686], ["N", 0.5, 0.0, 0.0686], ["N", 0.6667, 0.3333, 0.0686], ["N", 0.8333, 0.6667, 0.0686], ["N", 0.8333, 0.1667, 0.0686], ["Ga", 0.0, 0.5, 0.11], ["Ga", 0.1667, 0.8333, 0.11], ["Ga", 0.0, 0.0, 0.11], ["Ga", 0.1667, 0.3333, 0.11], ["Ga", 0.3333, 0.6667, 0.11], ["Ga", 0.3333, 0.1667, 0.11], ["Ga", 0.5, 0.5, 0.11], ["Ga", 0.6667, 0.8333, 0.11], ["Ga", 0.5, 0.0, 0.11], ["Ga", 0.6667, 0.3333, 0.11], ["Ga", 0.8333, 0.6667, 0.11], ["Ga", 0.8333, 0.1667, 0.11], ["N", 0.1667, 0.6667, 0.1236], ["N", 0.3333, 1.0, 0.1236], ["N", 0.1667, 0.1667, 0.1236], ["N", 0.3333, 0.5, 0.1236], ["N", 0.5, 0.8333, 0.1236], ["N", 0.5, 0.3333, 0.1236], ["N", 0.6667, 0.6667, 0.1236], ["N", 0.8333, 1.0, 0.1236], ["N", 0.6667, 0.1667, 0.1236], ["N", 0.8333, 0.5, 0.1236], ["N", 0.0, 0.8333, 0.1236], ["N", 1.0, 0.3333, 0.1236], ["Ga", 0.1667, 0.6667, 0.165], ["Ga", 0.3333, 1.0, 0.165], ["Ga", 0.1667, 0.1667, 0.165], ["Ga", 0.3333, 0.5, 0.165], ["Ga", 0.5, 0.8333, 0.165], ["Ga", 0.5, 0.3333, 0.165], ["Ga", 0.6667, 0.6667, 0.165], ["Ga", 0.8333, 1.0, 0.165], ["Ga", 0.6667, 0.1667, 0.165], ["Ga", 0.8333, 0.5, 0.165], ["Ga", 0.0, 0.8333, 0.165], ["Ga", 1.0, 0.3333, 0.165], ["N", 0.0, 0.5, 0.1786], ["N", 0.1667, 0.8333, 0.1786], ["N", 0.0, 0.0, 0.1786], ["N", 0.1667, 0.3333, 0.1786], ["N", 0.3333, 0.6667, 0.1786], ["N", 0.3333, 0.1667, 0.1786], ["N", 0.5, 0.5, 0.1786], ["N", 0.6667, 0.8333, 0.1786], ["N", 0.5, 0.0, 0.1786], ["N", 0.6667, 0.3333, 0.1786], ["N", 0.8333, 0.6667, 0.1786], ["N", 0.8333, 0.1667, 0.1786], ["Ga", 0.0, 0.5, 0.2201], ["Ga", 0.1667, 0.8333, 0.2201], ["Ga", 0.0, 0.0, 0.2201], ["Ga", 0.1667, 0.3333, 0.2201], ["Ga", 0.3333, 0.6667, 0.2201], ["Ga", 0.3333, 0.1667, 0.2201], ["Ga", 0.5, 0.5, 0.2201], ["Ga", 0.6667, 0.8333, 0.2201], ["Ga", 0.5, 0.0, 0.2201], ["Ga", 0.6667, 0.3333, 0.2201], ["Ga", 0.8333, 0.6667, 0.2201], ["Ga", 0.8333, 0.1667, 0.2201], ["N", 0.1667, 0.6667, 0.2336], ["N", 0.3333, 1.0, 0.2336], ["N", 0.1667, 0.1667, 0.2336], ["N", 0.3333, 0.5, 0.2336], ["N", 0.5, 0.8333, 0.2336], ["N", 0.5, 0.3333, 0.2336], ["N", 0.6667, 0.6667, 0.2336], ["N", 0.8333, 1.0, 0.2336], ["N", 0.6667, 0.1667, 0.2336], ["N", 0.8333, 0.5, 0.2336], ["N", 0.0, 0.8333, 0.2336], ["N", 1.0, 0.3333, 0.2336], ["H", 0.3333, 1.0, 0.2552], ["H", 0.1667, 0.1667, 0.2552], ["H", 0.3333, 0.5, 0.2552], ["H", 0.5, 0.8333, 0.2552], ["H", 0.6667, 0.6667, 0.2552], ["H", 0.6667, 0.1667, 0.2552], ["H", 0.8333, 0.5, 0.2552], ["H", 0.0, 0.8333, 0.2552], ["H", 1.0, 0.3333, 0.2552], ["O", 0.3786, 0.6828, 0.9605], ["O", 0.3612, 0.3369, 0.9156], ["O", 0.1934, 0.5628, 0.8819], ["Hf", 0.4311, 0.516, 0.7052], ["Nb", 0.8588, 0.1846, 0.6707], ["Nb", 0.0639, 0.5964, 0.7806], ["O", 0.8904, 0.5158, 0.8007], ["O", 0.7638, 0.2354, 0.8181], ["Nb", 0.7878, 0.4859, 0.8918], ["Nb", 0.8484, 0.1184, 0.8406], ["Nb", 0.6858, 0.677, 0.6541], ["O", 0.9966, 0.1367, 0.6816], ["O", 0.3344, 0.8221, 0.9176], ["O", 0.4916, 0.7347, 0.9013], ["O", 0.849, 0.7002, 0.6768], ["O", 0.5917, 0.0166, 0.9114], ["O", 0.2538, 0.8388, 0.8647], ["O", 0.5744, 0.711, 0.6817], ["O", 0.2543, 0.1838, 0.8532], ["Nb", 0.4525, 0.8065, 0.759], ["Nb", 0.5744, 0.1107, 0.8805], ["O", 0.9151, 0.4684, 0.8572], ["O", 0.5755, 0.4767, 0.6857], ["Hf", 0.3382, 0.9063, 0.8234], ["Hf", 0.5691, 0.808, 0.823], ["Nb", 0.6404, 0.3446, 0.6779], ["O", 0.2744, 0.6037, 0.6325], ["O", 0.6584, 0.856, 0.9602], ["O", 0.282, 0.3559, 0.6802], ["O", 0.3721, 0.6945, 0.8403], ["O", 0.748, 0.9856, 0.8128], ["O", 0.7726, 0.1622, 0.8713], ["Nb", 0.3525, 0.7445, 0.8775], ["Nb", 0.1719, 0.2433, 0.9239], ["Nb", 0.3127, 0.9632, 0.9379], ["O", 0.704, 0.8276, 0.6331], ["O", 0.005, 0.4684, 0.7435], ["O", 0.8442, 0.8176, 0.9071], ["Nb", 0.9949, 0.6956, 0.6529], ["O", 0.0316, 0.8733, 0.8573], ["Hf", 0.2169, 0.0103, 0.8765], ["O", 0.6388, 0.5024, 0.912], ["O", 0.6801, 0.7533, 0.8459], ["O", 0.0602, 0.6585, 0.6878], ["O", 0.3096, 0.5917, 0.6913], ["O", 0.5104, 0.4599, 0.9635], ["O", 0.8118, 0.1691, 0.9613], ["O", 0.3621, 0.15, 0.9585], ["O", 0.8316, 0.1684, 0.6329], ["O", 0.1405, 0.4806, 0.7912], ["O", 0.3182, 0.3355, 0.8029], ["Nb", 0.5342, 0.857, 0.6971], ["O", 0.9012, 0.3865, 0.9069], ["O", 0.9182, 0.6248, 0.9137], ["O", 0.0271, 0.2926, 0.8439], ["O", 0.0221, 0.384, 0.6731], ["O", 0.5468, 0.5377, 0.632], ["O", 0.7585, 0.2628, 0.6863], ["O", 0.1421, 0.8833, 0.914], ["Nb", 0.5239, 0.3551, 0.9351], ["O", 0.6543, 0.2879, 0.9163], ["O", 0.158, 0.8493, 0.9634], ["O", 0.4861, 0.6749, 0.7886], ["O", 0.0728, 0.3048, 0.9035], ["O", 0.1692, 0.7472, 0.8052], ["Nb", 0.8133, 0.3172, 0.9438], ["O", 0.7847, 0.602, 0.8621], ["O", 0.0248, 0.0198, 0.6328], ["O", 0.5141, 0.7211, 0.731], ["Nb", 0.9645, 0.8133, 0.9366], ["O", 0.8428, 0.6835, 0.6278], ["O", 0.15, 0.2809, 0.9616], ["O", 0.3032, 0.0494, 0.8029], ["O", 0.9914, 0.9638, 0.9599], ["O", 0.671, 0.3599, 0.6388], ["Nb", 0.5088, 0.8261, 0.937], ["O", 0.9989, 0.6893, 0.7524], ["O", 0.5686, 0.3412, 0.8159], ["O", 0.1878, 0.0277, 0.6804], ["O", 0.3964, 0.8753, 0.6804], ["O", 0.4811, 0.1809, 0.6842], ["O", 0.1184, 0.0806, 0.9055], ["O", 0.9833, 0.5465, 0.6331], ["O", 0.3511, 0.4407, 0.7431], ["Nb", 0.0258, 0.4013, 0.8748], ["O", 0.6667, 0.335, 0.9647], ["O", 0.3935, 0.09, 0.9045], ["O", 0.657, 0.31, 0.8652], ["O", 0.4606, 0.96, 0.962], ["Hf", 0.3506, 0.0138, 0.6592], ["O", 0.1626, 0.844, 0.6355], ["O", 0.3139, 0.1542, 0.6346], ["Nb", 0.7524, 0.3847, 0.8267], ["Nb", 0.8464, 0.8029, 0.8672], ["O", 0.7669, 0.4609, 0.713], ["O", 0.9551, 0.4614, 0.9636], ["Nb", 0.9518, 0.5683, 0.7212], ["O", 0.8544, 0.6806, 0.9631], ["O", 0.1697, 0.3158, 0.633], ["O", 0.8877, 0.0004, 0.8607], ["O", 0.4169, 0.0874, 0.851], ["O", 0.269, 0.6952, 0.7567], ["O", 0.7054, 0.0012, 0.6866], ["O", 0.5172, 0.9495, 0.7324], ["Hf", 0.3149, 0.4832, 0.7805], ["Nb", 0.2058, 0.4687, 0.6614], ["O", 0.4845, 0.0246, 0.6317], ["Nb", 0.3681, 0.217, 0.8219], ["Nb", 0.1477, 0.1424, 0.6595], ["O", 0.478, 0.9043, 0.7961], ["O", 0.5246, 0.9354, 0.856]]}, "structure_after_r2scan": {"lattice_angstrom": [[9.567, 5.524, 0.0], [-9.567, 5.524, 0.0], [0.0, 0.0, 47.207]], "sites_fractional": [["Ga", 0.9983, 0.506, 0.5944], ["Ga", 0.1684, 0.8377, 0.5938], ["Ga", 0.001, 0.0022, 0.5939], ["Ga", 0.168, 0.3322, 0.5937], ["Ga", 0.328, 0.6611, 0.5952], ["Ga", 0.3309, 0.1668, 0.5956], ["Ga", 0.5033, 0.5037, 0.5939], ["Ga", 0.6696, 0.8341, 0.5951], ["Ga", 0.4993, 0.0024, 0.5945], ["Ga", 0.6652, 0.3359, 0.5978], ["Ga", 0.832, 0.668, 0.5897], ["Ga", 0.833, 0.168, 0.5938], ["N", 0.1665, 0.6699, 0.5808], ["N", 0.3323, 0.0022, 0.5803], ["N", 0.1673, 0.1673, 0.5799], ["N", 0.3347, 0.4995, 0.5806], ["N", 0.4986, 0.8313, 0.5828], ["N", 0.4998, 0.3334, 0.5822], ["N", 0.6658, 0.6697, 0.5789], ["N", 0.8335, 0.0018, 0.5808], ["N", 0.6672, 0.1712, 0.5817], ["N", 0.8288, 0.4967, 0.5803], ["N", 0.0028, 0.837, 0.5798], ["N", 0.001, 0.3384, 0.582], ["Ga", 0.1668, 0.6674, 0.5395], ["Ga", 0.333, 0.0006, 0.5395], ["Ga", 0.1673, 0.1667, 0.5393], ["Ga", 0.3338, 0.5, 0.5395], ["Ga", 0.4998, 0.8328, 0.5404], ["Ga", 0.5002, 0.3329, 0.5403], ["Ga", 0.6657, 0.6672, 0.5385], ["Ga", 0.8333, 0.9998, 0.5395], ["Ga", 0.6666, 0.1681, 0.5401], ["Ga", 0.832, 0.498, 0.5393], ["Ga", 0.0015, 0.8349, 0.5389], ["Ga", 0.0003, 0.3342, 0.5399], ["N", 0.0, 0.5, 0.5258], ["N", 0.1667, 0.8333, 0.5258], ["N", 0.0, 0.0, 0.5258], ["N", 0.1667, 0.3333, 0.5258], ["N", 0.3333, 0.6667, 0.5258], ["N", 0.3333, 0.1667, 0.5258], ["N", 0.5, 0.5, 0.5258], ["N", 0.6667, 0.8333, 0.5258], ["N", 0.5, 0.0, 0.5258], ["N", 0.6667, 0.3333, 0.5258], ["N", 0.8333, 0.6667, 0.5258], ["N", 0.8333, 0.1667, 0.5258], ["Ga", 0.0, 0.5, 0.4843], ["Ga", 0.1667, 0.8333, 0.4843], ["Ga", 0.0, 0.0, 0.4843], ["Ga", 0.1667, 0.3333, 0.4843], ["Ga", 0.3333, 0.6667, 0.4843], ["Ga", 0.3333, 0.1667, 0.4843], ["Ga", 0.5, 0.5, 0.4843], ["Ga", 0.6667, 0.8333, 0.4843], ["Ga", 0.5, 0.0, 0.4843], ["Ga", 0.6667, 0.3333, 0.4843], ["Ga", 0.8333, 0.6667, 0.4843], ["Ga", 0.8333, 0.1667, 0.4843], ["N", 0.1667, 0.6667, 0.4708], ["N", 0.3333, 1.0, 0.4708], ["N", 0.1667, 0.1667, 0.4708], ["N", 0.3333, 0.5, 0.4708], ["N", 0.5, 0.8333, 0.4708], ["N", 0.5, 0.3333, 0.4708], ["N", 0.6667, 0.6667, 0.4708], ["N", 0.8333, 1.0, 0.4708], ["N", 0.6667, 0.1667, 0.4708], ["N", 0.8333, 0.5, 0.4708], ["N", 0.0, 0.8333, 0.4708], ["N", 1.0, 0.3333, 0.4708], ["Ga", 0.1667, 0.6667, 0.4293], ["Ga", 0.3333, 1.0, 0.4293], ["Ga", 0.1667, 0.1667, 0.4293], ["Ga", 0.3333, 0.5, 0.4293], ["Ga", 0.5, 0.8333, 0.4293], ["Ga", 0.5, 0.3333, 0.4293], ["Ga", 0.6667, 0.6667, 0.4293], ["Ga", 0.8333, 1.0, 0.4293], ["Ga", 0.6667, 0.1667, 0.4293], ["Ga", 0.8333, 0.5, 0.4293], ["Ga", 0.0, 0.8333, 0.4293], ["Ga", 1.0, 0.3333, 0.4293], ["N", 0.0, 0.5, 0.4157], ["N", 0.1667, 0.8333, 0.4157], ["N", 0.0, 0.0, 0.4157], ["N", 0.1667, 0.3333, 0.4157], ["N", 0.3333, 0.6667, 0.4157], ["N", 0.3333, 0.1667, 0.4157], ["N", 0.5, 0.5, 0.4157], ["N", 0.6667, 0.8333, 0.4157], ["N", 0.5, 0.0, 0.4157], ["N", 0.6667, 0.3333, 0.4157], ["N", 0.8333, 0.6667, 0.4157], ["N", 0.8333, 0.1667, 0.4157], ["Ga", 0.0, 0.5, 0.3743], ["Ga", 0.1667, 0.8333, 0.3743], ["Ga", 0.0, 0.0, 0.3743], ["Ga", 0.1667, 0.3333, 0.3743], ["Ga", 0.3333, 0.6667, 0.3743], ["Ga", 0.3333, 0.1667, 0.3743], ["Ga", 0.5, 0.5, 0.3743], ["Ga", 0.6667, 0.8333, 0.3743], ["Ga", 0.5, 0.0, 0.3743], ["Ga", 0.6667, 0.3333, 0.3743], ["Ga", 0.8333, 0.6667, 0.3743], ["Ga", 0.8333, 0.1667, 0.3743], ["N", 0.1667, 0.6667, 0.3607], ["N", 0.3333, 1.0, 0.3607], ["N", 0.1667, 0.1667, 0.3607], ["N", 0.3333, 0.5, 0.3607], ["N", 0.5, 0.8333, 0.3607], ["N", 0.5, 0.3333, 0.3607], ["N", 0.6667, 0.6667, 0.3607], ["N", 0.8333, 1.0, 0.3607], ["N", 0.6667, 0.1667, 0.3607], ["N", 0.8333, 0.5, 0.3607], ["N", 0.0, 0.8333, 0.3607], ["N", 1.0, 0.3333, 0.3607], ["H", 0.3333, 1.0, 0.3391], ["H", 0.1667, 0.1667, 0.3391], ["H", 0.3333, 0.5, 0.3391], ["H", 0.5, 0.8333, 0.3391], ["H", 0.6667, 0.6667, 0.3391], ["H", 0.6667, 0.1667, 0.3391], ["H", 0.8333, 0.5, 0.3391], ["H", 0.0, 0.8333, 0.3391], ["H", 1.0, 0.3333, 0.3391], ["Ga", 0.9963, 0.496, 0.0012], ["Ga", 0.1648, 0.8324, 0.0036], ["Ga", 0.0031, 1.0, 0.9977], ["Ga", 0.1657, 0.3281, 0.001], ["Ga", 0.3362, 0.664, 0.9997], ["Ga", 0.3367, 0.1604, 0.9994], ["Ga", 0.498, 0.494, 0.9999], ["Ga", 0.6658, 0.8322, 0.9983], ["Ga", 0.4973, 0.9932, 0.001], ["Ga", 0.6648, 0.3342, 0.003], ["Ga", 0.8356, 0.6699, 0.9996], ["Ga", 0.8326, 0.1637, 0.0002], ["N", 0.1668, 0.6627, 0.0128], ["N", 0.3354, 0.9974, 0.0151], ["N", 0.1699, 0.1615, 0.013], ["N", 0.3326, 0.4961, 0.0133], ["N", 0.5016, 0.8304, 0.0142], ["N", 0.4964, 0.3286, 0.0147], ["N", 0.6646, 0.6645, 0.0121], ["N", 0.835, 0.9979, 0.0121], ["N", 0.6647, 0.1633, 0.0135], ["N", 0.8328, 0.5034, 0.0144], ["N", 0.9982, 0.835, 0.0145], ["N", 0.9988, 0.3298, 0.014], ["Ga", 0.1672, 0.6658, 0.0549], ["Ga", 0.3344, 0.0009, 0.0557], ["Ga", 0.1671, 0.165, 0.0545], ["Ga", 0.3334, 0.4995, 0.0548], ["Ga", 0.5006, 0.833, 0.0551], ["Ga", 0.4986, 0.3325, 0.0555], ["Ga", 0.6664, 0.6667, 0.0542], ["Ga", 0.8338, 0.9993, 0.0542], ["Ga", 0.6662, 0.1656, 0.0551], ["Ga", 0.8335, 0.5015, 0.0554], ["Ga", 0.999, 0.8341, 0.0553], ["Ga", 0.9998, 0.3326, 0.0552], ["N", 0.0, 0.5, 0.0686], ["N", 0.1667, 0.8333, 0.0686], ["N", 0.0, 0.0, 0.0686], ["N", 0.1667, 0.3333, 0.0686], ["N", 0.3333, 0.6667, 0.0686], ["N", 0.3333, 0.1667, 0.0686], ["N", 0.5, 0.5, 0.0686], ["N", 0.6667, 0.8333, 0.0686], ["N", 0.5, 0.0, 0.0686], ["N", 0.6667, 0.3333, 0.0686], ["N", 0.8333, 0.6667, 0.0686], ["N", 0.8333, 0.1667, 0.0686], ["Ga", 0.0, 0.5, 0.11], ["Ga", 0.1667, 0.8333, 0.11], ["Ga", 0.0, 0.0, 0.11], ["Ga", 0.1667, 0.3333, 0.11], ["Ga", 0.3333, 0.6667, 0.11], ["Ga", 0.3333, 0.1667, 0.11], ["Ga", 0.5, 0.5, 0.11], ["Ga", 0.6667, 0.8333, 0.11], ["Ga", 0.5, 0.0, 0.11], ["Ga", 0.6667, 0.3333, 0.11], ["Ga", 0.8333, 0.6667, 0.11], ["Ga", 0.8333, 0.1667, 0.11], ["N", 0.1667, 0.6667, 0.1236], ["N", 0.3333, 1.0, 0.1236], ["N", 0.1667, 0.1667, 0.1236], ["N", 0.3333, 0.5, 0.1236], ["N", 0.5, 0.8333, 0.1236], ["N", 0.5, 0.3333, 0.1236], ["N", 0.6667, 0.6667, 0.1236], ["N", 0.8333, 1.0, 0.1236], ["N", 0.6667, 0.1667, 0.1236], ["N", 0.8333, 0.5, 0.1236], ["N", 0.0, 0.8333, 0.1236], ["N", 1.0, 0.3333, 0.1236], ["Ga", 0.1667, 0.6667, 0.165], ["Ga", 0.3333, 1.0, 0.165], ["Ga", 0.1667, 0.1667, 0.165], ["Ga", 0.3333, 0.5, 0.165], ["Ga", 0.5, 0.8333, 0.165], ["Ga", 0.5, 0.3333, 0.165], ["Ga", 0.6667, 0.6667, 0.165], ["Ga", 0.8333, 1.0, 0.165], ["Ga", 0.6667, 0.1667, 0.165], ["Ga", 0.8333, 0.5, 0.165], ["Ga", 0.0, 0.8333, 0.165], ["Ga", 1.0, 0.3333, 0.165], ["N", 0.0, 0.5, 0.1786], ["N", 0.1667, 0.8333, 0.1786], ["N", 0.0, 0.0, 0.1786], ["N", 0.1667, 0.3333, 0.1786], ["N", 0.3333, 0.6667, 0.1786], ["N", 0.3333, 0.1667, 0.1786], ["N", 0.5, 0.5, 0.1786], ["N", 0.6667, 0.8333, 0.1786], ["N", 0.5, 0.0, 0.1786], ["N", 0.6667, 0.3333, 0.1786], ["N", 0.8333, 0.6667, 0.1786], ["N", 0.8333, 0.1667, 0.1786], ["Ga", 0.0, 0.5, 0.2201], ["Ga", 0.1667, 0.8333, 0.2201], ["Ga", 0.0, 0.0, 0.2201], ["Ga", 0.1667, 0.3333, 0.2201], ["Ga", 0.3333, 0.6667, 0.2201], ["Ga", 0.3333, 0.1667, 0.2201], ["Ga", 0.5, 0.5, 0.2201], ["Ga", 0.6667, 0.8333, 0.2201], ["Ga", 0.5, 0.0, 0.2201], ["Ga", 0.6667, 0.3333, 0.2201], ["Ga", 0.8333, 0.6667, 0.2201], ["Ga", 0.8333, 0.1667, 0.2201], ["N", 0.1667, 0.6667, 0.2336], ["N", 0.3333, 1.0, 0.2336], ["N", 0.1667, 0.1667, 0.2336], ["N", 0.3333, 0.5, 0.2336], ["N", 0.5, 0.8333, 0.2336], ["N", 0.5, 0.3333, 0.2336], ["N", 0.6667, 0.6667, 0.2336], ["N", 0.8333, 1.0, 0.2336], ["N", 0.6667, 0.1667, 0.2336], ["N", 0.8333, 0.5, 0.2336], ["N", 0.0, 0.8333, 0.2336], ["N", 1.0, 0.3333, 0.2336], ["H", 0.3333, 1.0, 0.2552], ["H", 0.1667, 0.1667, 0.2552], ["H", 0.3333, 0.5, 0.2552], ["H", 0.5, 0.8333, 0.2552], ["H", 0.6667, 0.6667, 0.2552], ["H", 0.6667, 0.1667, 0.2552], ["H", 0.8333, 0.5, 0.2552], ["H", 0.0, 0.8333, 0.2552], ["H", 1.0, 0.3333, 0.2552], ["O", 0.3721, 0.67, 0.9617], ["O", 0.3137, 0.2832, 0.9198], ["O", 0.1582, 0.5117, 0.8821], ["Hf", 0.4232, 0.5062, 0.705], ["Nb", 0.855, 0.1798, 0.6707], ["Nb", 0.0516, 0.5744, 0.7782], ["O", 0.8752, 0.4782, 0.7976], ["O", 0.7491, 0.2103, 0.8201], ["Nb", 0.7638, 0.4643, 0.8896], ["Nb", 0.8013, 0.0682, 0.8424], ["Nb", 0.6802, 0.6744, 0.655], ["O", 0.9939, 0.1332, 0.6812], ["O", 0.3054, 0.7864, 0.9208], ["O", 0.456, 0.694, 0.9025], ["O", 0.8418, 0.6919, 0.6773], ["O", 0.559, 0.975, 0.9099], ["O", 0.2244, 0.8082, 0.8677], ["O", 0.5728, 0.709, 0.6838], ["O", 0.2541, 0.1593, 0.8558], ["Nb", 0.435, 0.7928, 0.7606], ["Nb", 0.5693, 0.0986, 0.8812], ["O", 0.8942, 0.4341, 0.8573], ["O", 0.5694, 0.4734, 0.6847], ["Hf", 0.3063, 0.863, 0.8257], ["Hf", 0.5576, 0.7875, 0.8244], ["Nb", 0.6355, 0.3414, 0.6769], ["O", 0.2683, 0.5985, 0.6317], ["O", 0.6522, 0.8432, 0.9592], ["O", 0.2762, 0.3465, 0.6796], ["O", 0.3719, 0.7187, 0.846], ["O", 0.7368, 0.9511, 0.8106], ["O", 0.7808, 0.1711, 0.8787], ["Nb", 0.2989, 0.6934, 0.884], ["Nb", 0.1236, 0.194, 0.9303], ["Nb", 0.3085, 0.9484, 0.9398], ["O", 0.6987, 0.8242, 0.6336], ["O", 0.9994, 0.4627, 0.7401], ["O", 0.8084, 0.8201, 0.9084], ["Nb", 0.9902, 0.6936, 0.6524], ["O", 0.0015, 0.8428, 0.8595], ["Hf", 0.1928, 0.9804, 0.8786], ["O", 0.5989, 0.4597, 0.9077], ["O", 0.6533, 0.7157, 0.8478], ["O", 0.0542, 0.6559, 0.6874], ["O", 0.3031, 0.5811, 0.6905], ["O", 0.4925, 0.4481, 0.9619], ["O", 0.8107, 0.1675, 0.9608], ["O", 0.3643, 0.1397, 0.96], ["O", 0.828, 0.1608, 0.6329], ["O", 0.1424, 0.4659, 0.7858], ["O", 0.3061, 0.3016, 0.8035], ["Nb", 0.532, 0.8545, 0.6993], ["O", 0.8927, 0.4065, 0.9091], ["O", 0.8741, 0.6411, 0.9051], ["O", 0.9904, 0.242, 0.8459], ["O", 0.0163, 0.3784, 0.6711], ["O", 0.5425, 0.5386, 0.6319], ["O", 0.7557, 0.2629, 0.6847], ["O", 0.1225, 0.8521, 0.9162], ["Nb", 0.4939, 0.329, 0.9353], ["O", 0.6359, 0.2552, 0.9163], ["O", 0.163, 0.8635, 0.9657], ["O", 0.464, 0.6514, 0.7905], ["O", 0.0269, 0.2592, 0.9093], ["O", 0.1416, 0.7098, 0.807], ["Nb", 0.8031, 0.3139, 0.9443], ["O", 0.7588, 0.5611, 0.856], ["O", 0.0237, 0.0195, 0.6323], ["O", 0.489, 0.7025, 0.7324], ["Nb", 0.9548, 0.8368, 0.9319], ["O", 0.8392, 0.6839, 0.628], ["O", 0.1483, 0.2969, 0.9631], ["O", 0.2783, 0.0142, 0.8061], ["O", 0.0125, 0.0087, 0.9573], ["O", 0.6642, 0.3562, 0.6378], ["Nb", 0.4987, 0.8048, 0.9366], ["O", 0.9825, 0.6739, 0.7533], ["O", 0.5553, 0.3085, 0.8147], ["O", 0.1821, 0.0187, 0.6799], ["O", 0.3963, 0.8727, 0.6819], ["O", 0.4769, 0.1776, 0.6835], ["O", 0.0787, 0.0362, 0.9058], ["O", 0.981, 0.5472, 0.6324], ["O", 0.3513, 0.4217, 0.743], ["Nb", 0.9761, 0.3373, 0.877], ["O", 0.6597, 0.3377, 0.9638], ["O", 0.3701, 0.0649, 0.9054], ["O", 0.6339, 0.2889, 0.865], ["O", 0.4585, 0.9486, 0.962], ["Hf", 0.3469, 0.0074, 0.6593], ["O", 0.1601, 0.8405, 0.6349], ["O", 0.312, 0.1491, 0.6345], ["Nb", 0.7428, 0.3651, 0.8258], ["Nb", 0.8171, 0.7579, 0.8701], ["O", 0.7571, 0.4544, 0.7126], ["O", 0.9446, 0.4609, 0.9638], ["Nb", 0.9413, 0.5662, 0.72], ["O", 0.8632, 0.7149, 0.9613], ["O", 0.1722, 0.3122, 0.6323], ["O", 0.8491, 0.9569, 0.8614], ["O", 0.4114, 0.0482, 0.8525], ["O", 0.2518, 0.7085, 0.7557], ["O", 0.7011, 0.9988, 0.6879], ["O", 0.5175, 0.9414, 0.7353], ["Hf", 0.3116, 0.4533, 0.7806], ["Nb", 0.201, 0.4624, 0.6602], ["O", 0.4773, 0.0128, 0.6317], ["Nb", 0.3581, 0.1867, 0.8232], ["Nb", 0.1465, 0.1387, 0.6596], ["O", 0.4554, 0.8783, 0.7988], ["O", 0.5969, 0.9689, 0.8527]]}, "definitions": "The barrier for holes is the channel's valence edge less the insulator's, and that for electrons is the insulator's conduction edge less the channel's. By our own rule, the glass's valence edge passes over one filled level for every 20 anions, which in oxides usually puts it 0.2 to 0.7 eV under the highest, and with nitrogen can put it further. Its conduction edge passes over up to as many empty levels that are spread over fewer than ten atoms.", "run_times": ["r²SCAN and HSE06 on the channel's crystal (4 atoms): 11 s on 16 vCPUs (Intel Xeon).", "melt, quench and vibrations of the glass with PET-MAD, 6 runs (102 atoms): 2,470 to 2,648 s each on 4 vCPUs (AMD EPYC).", "r²SCAN relaxation of the glass in the DFT code, 6 runs (102 atoms): 309 to 752 s each on 16 vCPUs (AMD EPYC, Intel Xeon).", "levels of the glass in the DFT code, once with HSE06 and twice with dielectric-dependent PBE0, 6 runs (102 atoms): 361 to 757 s each on 16 vCPUs (AMD EPYC, Intel Xeon).", "melt and quench of the insulator on the channel with PET-MAD, 10 runs (279 atoms): 1,127 to 3,699 s each on 16 vCPUs (AMD EPYC).", "r²SCAN relaxation of the stack in the DFT code, 10 runs (369 atoms): 445 to 781 s each on 16 vCPUs (AMD EPYC, Intel Xeon)."]}